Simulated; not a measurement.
{"case": "Ga in place of Ge or Si at the interface of Ge on Si₀.₂₅Ge₀.₇₅(001)", "method": "The results below are calculated by density functional theory, and not measured. Each follows the name of its functional. The learned potential PET-MAD relaxed 233 starting structures. From its lowest and displacements of the best, r²SCAN in our DFT code (PAW, 500 eV, Gaussian smearing of 0.1 eV) relaxed 23 to 0.02 eV/Å on a shifted 3×3 k-mesh, and gave the listed sites' values on 7×7. The cell keeps the clean superlattice's size. HSE06, also in our DFT code, ran on the whole cell at r²SCAN's structures. Its value is its difference from r²SCAN on 2×2, added to r²SCAN's. Taking that on 2×2 with another shift instead moves the energies and shifts that are given by up to 0.01 eV. For 4 of HSE06's sites our DFT code warned that a state with a gap or unpaired electrons might lie lower, which wasn't pursued. Band edges are the bulk crystal's in the same functional, placed in the cell by the potential at its atoms. For the lower density, only each region's lowest site, and any undistorted rival of a distorted one, were relaxed again by r²SCAN in a wider cell, with spin where they had it and values on 4×4. The meshes leave a change of under about 0.03 eV between the densities unresolved. A site has spin only where a moment is given. Nothing has spin–orbit coupling.", "check_against_measurements": "Eight partition energies, of B, P and As between Si or Ge and SiGe and of Be and Zn at junctions on GaAs and InP, were compared with values worked out from measured concentrations, after scaling to the measured alloy where that differed. r²SCAN had the preferred side right in all eight and missed them by 0.05 eV (root mean square), and HSE06 by 0.07 eV, against 0.12 eV for guessing no preference. Arsenic was tested only against Ge, and the values on Si are means over two ordered alloys, of which that with 25% Ge gave P no preference. No measurement tested the segregation energies to the interface itself, the shifts, the offsets, any interstitial, any other dopant or host, or any other sort of junction.", "numerical_checks": "In 13 cases at such junctions, r²SCAN single points in VASP came within 0.02 eV of our DFT code's for one segregation energy each and any shift, and a finer k-mesh moved those by up to 0.02 eV. A longer search found no lower site for that energy. In eight more, with Li, Na, Cu, Br, Tl, Pb, Sc and Cd, r²SCAN in VASP came within 0.03 eV.", "limits": "This is one ordered interface at 0 K, with one dopant atom in each cell. It has no steps, dislocations, vacancies, clusters or second phases, which can dominate a real sample, and nothing tests whether so much of the dopant would dissolve.", "interface": "Calculated figures here are r²SCAN's, unless another method is named. The cell is a coherent (001) superlattice of 28 Å of Si₀.₂₅Ge₀.₇₅ and 29 Å of Ge, in the diamond structure, at r²SCAN's lattice constant of Si₀.₂₅Ge₀.₇₅ (a = 5.610 Å). The Ge is compressed by 1.2% in the plane. The Si₀.₂₅Ge₀.₇₅ is an ordered stand-in for the random alloy, in which every atom has one Si and three Ge neighbours. Its planes come in pairs, alternately of pure Ge and half Si, and it ends at both faces in one plane of pure Ge. The atoms and the period were relaxed in r²SCAN from the ideal lattice's sites. No intermixed or stepped interface was tried, and there are no dislocations.", "definitions": "The segregation energy is that of the cell with Ga on the lowest site found at the interface, less that with it on the lowest found in one side's interior, both in place of Ge or Si. It is negative where the dopant prefers the interface, which reaches from about 3.7 Å under the boundary to 2.9 Å over it. The boundary is the height at which Si₀.₂₅Ge₀.₇₅, below, meets Ge. The energies in sites count from that lowest site at the interface. Every cell is neutral and has one dopant, so in an interior too the dopants form a sheet. Its carriers can pass to the other side, 1 to 2 nm away, so that reference isn't a bulk crystal's at a set Fermi level. The shift is the rise that the dopant gives to the bands of Ge against those of Si₀.₂₅Ge₀.₇₅, from the electrostatic potential at each side's deep atoms, followed along its slope to the boundary. Only one of the cell's two interfaces is doped. An offset is the edge of Ge less that of Si₀.₂₅Ge₀.₇₅. Ga was also tried as an interstitial, with DFT only where the potential put that near the lowest. Sites that replace different atoms are compared at the chemical potentials that the crystals SiGe₃ and Ge set.", "warnings": ["The alloy is one ordered arrangement. In r²SCAN two such alloys on Si departed from a steady trend with Ge by about 0.1 eV in the conduction offset and 0.06 eV in donors' energies, so smaller values needn't have a random alloy's sign."], "dopant_density_in_1e14_per_cm2": 1.59, "segregation_energy_eV": {"from the interior of Si₀.₂₅Ge₀.₇₅": {"r2SCAN": -0.11, "HSE06": -0.1}, "from the interior of Ge": {"r2SCAN": 0.03, "HSE06": 0.04}}, "band_offset_shift_eV": {"r2SCAN": null, "HSE06": null}, "lowest_site_at_the_interface": {"relaxed_in": "r2SCAN", "place": "the second atomic layer of Ge", "sort": "in place of Ge", "height_over_the_boundary_A": 2.1, "neighbours": "4 Ge at 2.41 to 2.42 Å", "replaces_atom": 85}, "partition_energy_eV": {"inside Ge less inside Si₀.₂₅Ge₀.₇₅": {"r2SCAN": -0.14, "HSE06": -0.14}}, "band_offsets_eV": {"r2SCAN": {"clean": {"valence": 0.2, "conduction": 0.07}}, "HSE06": {"clean": {"valence": 0.21, "conduction": 0.06}}}, "at_a_lower_density_in_r2SCAN": {"dopant_density_in_1e14_per_cm2": 0.79, "segregation_energy_eV": {"from the interior of Si₀.₂₅Ge₀.₇₅": -0.1, "from the interior of Ge": 0.03}, "band_offset_shift_eV": null, "neighbours_at_the_interface": "4 Ge at 2.42 to 2.43 Å"}, "sites": [{"relaxed_in": "r2SCAN", "place": "the interior of Si₀.₂₅Ge₀.₇₅", "sort": "in place of Ge", "height_over_the_boundary_A": -16.1, "neighbours": "1 Si at 2.38 Å and 3 Ge at 2.42 Å", "replaces_atom": 33, "counts_as_the_interface": false, "energy_eV": {"r2SCAN": 0.12}}, {"relaxed_in": "r2SCAN", "place": "the interior of Si₀.₂₅Ge₀.₇₅", "sort": "in place of Si", "height_over_the_boundary_A": -14.7, "neighbours": "1 Si at 2.39 Å and 3 Ge at 2.42 Å", "replaces_atom": 37, "counts_as_the_interface": false, "energy_eV": {"r2SCAN": 0.11, "HSE06": 0.1}}, {"relaxed_in": "r2SCAN", "place": "the sixth atomic layer of Si₀.₂₅Ge₀.₇₅", "sort": "in place of Si", "height_over_the_boundary_A": -7.7, "neighbours": "1 Si at 2.38 Å and 3 Ge at 2.42 Å", "replaces_atom": 57, "counts_as_the_interface": false, "energy_eV": {"r2SCAN": 0.1}}, {"relaxed_in": "r2SCAN", "place": "the third atomic layer of Si₀.₂₅Ge₀.₇₅", "sort": "in place of Ge", "height_over_the_boundary_A": -3.5, "neighbours": "1 Si at 2.38 Å and 3 Ge at 2.42 Å", "replaces_atom": 71, "counts_as_the_interface": true, "energy_eV": {"r2SCAN": 0.09}, "band_offset_shift_eV": {"r2SCAN": null}}, {"relaxed_in": "r2SCAN", "place": "the second atomic layer of Si₀.₂₅Ge₀.₇₅", "sort": "in place of Ge", "height_over_the_boundary_A": -2.1, "neighbours": "1 Si at 2.38 Å and 3 Ge at 2.42 Å", "replaces_atom": 75, "counts_as_the_interface": true, "energy_eV": {"r2SCAN": 0.08}, "band_offset_shift_eV": {"r2SCAN": null}}, {"relaxed_in": "r2SCAN", "place": "the first atomic layer of Si₀.₂₅Ge₀.₇₅", "sort": "in place of Ge", "height_over_the_boundary_A": -0.7, "neighbours": "1 Si at 2.38 Å and 3 Ge at 2.42 Å", "replaces_atom": 77, "counts_as_the_interface": true, "energy_eV": {"r2SCAN": 0.07}, "band_offset_shift_eV": {"r2SCAN": null}}, {"relaxed_in": "r2SCAN", "place": "the first atomic layer of Ge", "sort": "in place of Ge", "height_over_the_boundary_A": 0.7, "neighbours": "4 Ge at 2.41 to 2.42 Å", "replaces_atom": 81, "counts_as_the_interface": true, "energy_eV": {"r2SCAN": 0.01, "HSE06": 0.01}, "band_offset_shift_eV": {"r2SCAN": null, "HSE06": null}}, {"relaxed_in": "r2SCAN", "place": "the second atomic layer of Ge", "sort": "in place of Ge", "height_over_the_boundary_A": 2.1, "neighbours": "4 Ge at 2.41 to 2.42 Å", "replaces_atom": 85, "counts_as_the_interface": true, "energy_eV": {"r2SCAN": 0.0, "HSE06": 0.0}, "band_offset_shift_eV": {"r2SCAN": null, "HSE06": null}}, {"relaxed_in": "r2SCAN", "place": "the interior of Ge", "sort": "in place of Ge", "height_over_the_boundary_A": 13.6, "neighbours": "4 Ge at 2.41 Å", "replaces_atom": 117, "counts_as_the_interface": false, "energy_eV": {"r2SCAN": -0.03, "HSE06": -0.04}}], "change_in_an_electrons_potential_energy": {"about": "In r²SCAN, with the dopant on that lowest site: the median over the other atoms in slices of 4 Å, against the deep atoms of Si₀.₂₅Ge₀.₇₅.", "height_over_the_boundary_A": [-26, -22, -18, -14, -11, -6, -2, 2, 6, 10, 14, 18, 22, 26], "eV": [-0.06, -0.05, -0.03, 0.0, 0.03, 0.08, 0.18, 0.26, 0.12, 0.01, -0.04, -0.07, -0.08, -0.07]}, "why_null": ["For r²SCAN's shift, HSE06's shift, the lower density's shift and a shift in sites: the doped cell has a partly filled band or bent bands, so that the shift depends on where it's read."], "structures": {"about": "Cartesian positions in Å, both relaxed in r²SCAN. The doped one has the lowest site at the interface, and began from PET-MAD's relaxed structure. Atoms count from 1.", "cell": [[7.9337, 0.0, 0.0], [0.0, 7.9337, 0.0], [0.0, 0.0, 56.6369]], "boundary_z": 28.04, "clean": ["Ge 3.970 2.015 0.713", "Ge 0.004 5.982 0.713", "Ge 3.971 5.920 0.713", "Ge 0.004 1.953 0.713", "Si 0.030 0.001 2.122", "Si 3.997 3.967 2.122", "Ge 3.938 0.001 2.108", "Ge -0.028 3.967 2.108", "Si 1.968 0.000 3.495", "Si 5.935 3.967 3.495", "Ge 5.970 0.001 3.479", "Ge 2.004 3.967 3.479", "Ge 1.986 1.965 4.889", "Ge 5.952 5.932 4.889", "Ge 1.985 5.969 4.889", "Ge 5.952 2.003 4.889", "Ge 3.969 2.007 6.322", "Ge 0.002 5.974 6.322", "Ge 3.969 5.927 6.322", "Ge 0.002 1.960 6.322", "Si 0.023 0.000 7.724", "Si 3.990 3.967 7.724", "Ge 3.944 0.000 7.723", "Ge -0.023 3.967 7.723", "Si 1.964 0.000 9.097", "Si 5.931 3.967 9.097", "Ge 5.973 0.000 9.094", "Ge 2.006 3.967 9.094", "Ge 1.984 1.962 10.497", "Ge 5.951 5.929 10.497", "Ge 1.984 5.972 10.497", "Ge 5.950 2.005 10.497", "Ge 3.967 2.005 11.931", "Ge 0.001 5.972 11.931", "Ge 3.967 5.928 11.930", "Ge 0.000 1.961 11.930", "Si 0.020 0.000 13.332", "Si 3.988 3.967 13.331", "Ge 3.945 0.000 13.333", "Ge -0.022 3.967 13.333", "Si 1.962 0.000 14.704", "Si 5.929 3.967 14.705", "Ge 5.972 -0.001 14.704", "Ge 2.006 3.966 14.704", "Ge 1.983 1.961 16.106", "Ge 5.949 5.928 16.106", "Ge 1.982 5.972 16.105", "Ge 5.949 2.005 16.106", "Ge 3.966 2.004 17.539", "Ge -0.001 5.971 17.539", "Ge 3.966 5.928 17.539", "Ge -0.001 1.961 17.539", "Si 0.019 0.000 18.939", "Si 3.986 3.966 18.939", "Ge 3.944 -0.001 18.942", "Ge -0.023 3.966 18.942", "Si 1.960 -0.001 20.312", "Si 5.927 3.966 20.312", "Ge 5.972 -0.001 20.313", "Ge 2.005 3.966 20.313", "Ge 1.981 1.960 21.714", "Ge 5.948 5.926 21.714", "Ge 1.981 5.973 21.714", "Ge 5.948 2.006 21.714", "Ge 3.964 2.002 23.147", "Ge -0.003 5.969 23.147", "Ge 3.964 5.931 23.147", "Ge -0.003 1.964 23.147", "Si 0.015 0.000 24.541", "Si 3.982 3.966 24.541", "Ge 3.946 -0.001 24.557", "Ge -0.021 3.966 24.557", "Si 1.952 -0.001 25.914", "Si 5.919 3.966 25.914", "Ge 5.978 -0.001 25.928", "Ge 2.011 3.966 25.929", "Ge 1.978 1.952 27.324", "Ge 5.945 5.919 27.324", "Ge 1.978 5.980 27.323", "Ge 5.945 2.013 27.323", "Ge 3.962 1.975 28.755", "Ge -0.005 5.942 28.755", "Ge 3.962 5.959 28.755", "Ge -0.005 1.992 28.755", "Ge -0.013 0.000 30.176", "Ge 3.954 3.967 30.176", "Ge 3.972 0.000 30.192", "Ge 0.005 3.967 30.192", "Ge 1.976 0.000 31.605", "Ge 5.943 3.967 31.606", "Ge 5.951 0.000 31.622", "Ge 1.984 3.967 31.621", "Ge 1.980 1.980 33.043", "Ge 5.947 5.946 33.044", "Ge 1.980 5.954 33.043", "Ge 5.947 1.987 33.043", "Ge 3.964 1.982 34.473", "Ge -0.003 5.949 34.473", "Ge 3.964 5.952 34.473", "Ge -0.003 1.985 34.473", "Ge -0.004 0.001 35.902", "Ge 3.963 3.967 35.901", "Ge 3.966 0.000 35.904", "Ge -0.001 3.967 35.904", "Ge 1.981 0.000 37.332", "Ge 5.948 3.967 37.331", "Ge 5.949 0.000 37.334", "Ge 1.982 3.967 37.334", "Ge 1.982 1.983 38.762", "Ge 5.948 5.950 38.762", "Ge 1.981 5.951 38.762", "Ge 5.948 1.984 38.762", "Ge 3.965 1.984 40.192", "Ge -0.002 5.950 40.192", "Ge 3.965 5.951 40.192", "Ge -0.002 1.984 40.192", "Ge -0.001 0.000 41.621", "Ge 3.966 3.967 41.622", "Ge 3.966 0.000 41.622", "Ge -0.001 3.967 41.622", "Ge 1.983 0.001 43.051", "Ge 5.950 3.967 43.052", "Ge 5.950 0.001 43.051", "Ge 1.983 3.968 43.051", "Ge 1.983 1.985 44.481", "Ge 5.950 5.951 44.481", "Ge 1.983 5.951 44.481", "Ge 5.950 1.984 44.481", "Ge 3.966 1.984 45.911", "Ge 0.000 5.951 45.911", "Ge 3.966 5.950 45.911", "Ge 0.000 1.983 45.911", "Ge 0.001 0.000 47.342", "Ge 3.968 3.967 47.342", "Ge 3.966 0.001 47.340", "Ge 0.000 3.967 47.340", "Ge 1.985 0.001 48.772", "Ge 5.952 3.968 48.772", "Ge 5.949 0.001 48.769", "Ge 1.983 3.968 48.769", "Ge 1.984 1.986 50.200", "Ge 5.951 5.953 50.200", "Ge 1.985 5.950 50.200", "Ge 5.951 1.983 50.200", "Ge 3.968 1.988 51.630", "Ge 0.001 5.955 51.630", "Ge 3.968 5.947 51.630", "Ge 0.001 1.980 51.630", "Ge 0.006 0.001 53.068", "Ge 3.972 3.967 53.068", "Ge 3.965 0.000 53.051", "Ge -0.002 3.968 53.052", "Ge 1.995 0.001 54.497", "Ge 5.961 3.967 54.498", "Ge 5.944 0.001 54.481", "Ge 1.976 3.968 54.481", "Ge 1.987 1.993 55.918", "Ge 5.954 5.960 55.918", "Ge 1.987 5.942 55.918", "Ge 5.954 1.975 55.918"], "doped": ["Ge 3.984 2.026 0.701", "Ge 0.017 5.993 0.701", "Ge 3.984 5.931 0.701", "Ge 0.017 1.964 0.700", "Si 0.044 0.012 2.111", "Si 4.011 3.978 2.111", "Ge 3.952 0.012 2.096", "Ge -0.015 3.978 2.096", "Si 1.981 0.012 3.484", "Si 5.948 3.979 3.484", "Ge 5.984 0.012 3.469", "Ge 2.017 3.979 3.469", "Ge 1.998 1.977 4.879", "Ge 5.965 5.943 4.879", "Ge 1.998 5.981 4.879", "Ge 5.965 2.014 4.879", "Ge 3.982 2.019 6.313", "Ge 0.015 5.986 6.313", "Ge 3.982 5.940 6.312", "Ge 0.015 1.973 6.312", "Si 0.036 0.013 7.715", "Si 4.003 3.980 7.715", "Ge 3.958 0.013 7.714", "Ge -0.009 3.979 7.714", "Si 1.977 0.013 9.089", "Si 5.944 3.980 9.088", "Ge 5.986 0.013 9.086", "Ge 2.019 3.980 9.086", "Ge 1.997 1.975 10.489", "Ge 5.964 5.941 10.489", "Ge 1.997 5.985 10.489", "Ge 5.964 2.018 10.489", "Ge 3.981 2.019 11.923", "Ge 0.013 5.986 11.923", "Ge 3.981 5.942 11.923", "Ge 0.013 1.974 11.923", "Si 0.034 0.013 13.325", "Si 4.001 3.980 13.324", "Ge 3.958 0.013 13.326", "Ge -0.009 3.980 13.326", "Si 1.976 0.013 14.698", "Si 5.942 3.980 14.698", "Ge 5.985 0.013 14.698", "Ge 2.019 3.979 14.697", "Ge 1.996 1.974 16.100", "Ge 5.962 5.940 16.100", "Ge 1.996 5.985 16.099", "Ge 5.962 2.018 16.100", "Ge 3.979 2.017 17.535", "Ge 0.013 5.983 17.533", "Ge 3.979 5.940 17.535", "Ge 0.012 1.975 17.533", "Si 0.032 0.012 18.932", "Si 3.998 3.978 18.936", "Ge 3.957 0.011 18.938", "Ge -0.010 3.979 18.938", "Si 1.972 0.011 20.307", "Si 5.941 3.978 20.309", "Ge 5.987 0.011 20.307", "Ge 2.017 3.978 20.312", "Ge 1.991 1.969 21.712", "Ge 5.962 5.939 21.710", "Ge 1.993 5.986 21.712", "Ge 5.963 2.016 21.710", "Ge 3.978 2.007 23.138", "Ge 0.010 5.979 23.147", "Ge 3.977 5.944 23.141", "Ge 0.009 1.971 23.148", "Si 0.028 0.007 24.546", "Si 3.998 3.974 24.524", "Ge 3.959 0.009 24.555", "Ge -0.005 3.975 24.556", "Si 1.968 0.010 25.918", "Si 5.925 3.977 25.899", "Ge 5.988 0.009 25.933", "Ge 2.037 3.978 25.915", "Ge 1.979 1.972 27.317", "Ge 5.968 5.917 27.318", "Ge 1.980 5.980 27.319", "Ge 5.971 2.033 27.318", "Ge 3.976 1.973 28.741", "Ge 0.006 5.979 28.753", "Ge 3.976 5.978 28.745", "Ge 0.008 1.970 28.756", "Ga 0.002 0.006 30.160", "Ge 3.970 3.974 30.156", "Ge 3.989 0.009 30.209", "Ge 0.019 3.975 30.131", "Ge 1.967 0.010 31.569", "Ge 5.970 3.977 31.578", "Ge 5.992 0.010 31.590", "Ge 1.986 3.977 31.592", "Ge 2.005 1.979 33.010", "Ge 5.950 5.965 33.013", "Ge 2.005 5.974 33.010", "Ge 5.951 1.987 33.013", "Ge 3.977 2.002 34.452", "Ge 0.013 5.956 34.434", "Ge 3.977 5.947 34.454", "Ge 0.012 1.996 34.433", "Ge 0.010 0.009 35.863", "Ge 3.976 3.974 35.888", "Ge 3.979 0.008 35.869", "Ge 0.013 3.975 35.870", "Ge 1.993 0.008 37.298", "Ge 5.966 3.974 37.307", "Ge 5.963 0.008 37.300", "Ge 1.990 3.974 37.310", "Ge 1.992 1.988 38.735", "Ge 5.963 5.959 38.734", "Ge 1.992 5.961 38.734", "Ge 5.963 1.989 38.734", "Ge 3.978 1.989 40.163", "Ge 0.011 5.959 40.167", "Ge 3.978 5.958 40.163", "Ge 0.011 1.988 40.168", "Ge 0.012 0.006 41.600", "Ge 3.978 3.974 41.593", "Ge 3.979 0.007 41.596", "Ge 0.011 3.973 41.595", "Ge 1.997 0.007 43.028", "Ge 5.962 3.974 43.026", "Ge 5.961 0.007 43.029", "Ge 1.996 3.974 43.026", "Ge 1.997 1.991 44.458", "Ge 5.963 5.956 44.458", "Ge 1.997 5.956 44.458", "Ge 5.963 1.990 44.458", "Ge 3.980 1.992 45.890", "Ge 0.013 5.958 45.889", "Ge 3.980 5.957 45.890", "Ge 0.013 1.991 45.889", "Ge 0.015 0.007 47.321", "Ge 3.982 3.974 47.323", "Ge 3.980 0.007 47.319", "Ge 0.014 3.974 47.319", "Ge 1.999 0.008 48.753", "Ge 5.966 3.975 48.753", "Ge 5.963 0.008 48.750", "Ge 1.996 3.975 48.750", "Ge 1.998 1.993 50.182", "Ge 5.965 5.960 50.182", "Ge 1.998 5.957 50.182", "Ge 5.965 1.990 50.182", "Ge 3.982 1.997 51.613", "Ge 0.015 5.964 51.613", "Ge 3.982 5.956 51.613", "Ge 0.015 1.989 51.613", "Ge 0.020 0.009 53.053", "Ge 3.986 3.976 53.053", "Ge 3.979 0.009 53.036", "Ge 0.012 3.976 53.036", "Ge 2.008 0.010 54.483", "Ge 5.975 3.977 54.483", "Ge 5.957 0.011 54.467", "Ge 1.990 3.977 54.467", "Ge 2.000 2.003 55.905", "Ge 5.967 5.970 55.905", "Ge 2.000 5.952 55.905", "Ge 5.967 1.985 55.905"]}, "run_times": ["r²SCAN relaxation in our DFT code, 24 runs (160 atoms): 164 to 1,081 s each on 16 vCPUs (AMD EPYC, Intel Xeon).", "search of the dopant's sites with the learned potential PET-MAD (160 atoms): 369 s on 16 vCPUs (AMD EPYC).", "r²SCAN single point in our DFT code, 12 runs (2 to 160 atoms): 6 to 157 s each on 16 vCPUs (AMD EPYC, Intel Xeon).", "r²SCAN single point in our DFT code, 19 runs (160 atoms): 187 to 603 s each on 32 vCPUs (AMD EPYC).", "HSE06 single point in our DFT code, 10 runs (160 atoms): 148 to 204 s each on 32 vCPUs (AMD EPYC).", "HSE06 single point in our DFT code, 2 runs (2 to 8 atoms): 11 to 18 s each on 16 vCPUs (AMD EPYC).", "r²SCAN relaxation in our DFT code, 4 runs (320 atoms): 189 to 456 s each on 32 vCPUs (AMD EPYC).", "r²SCAN single point in our DFT code, 4 runs (320 atoms): 336 to 981 s each on 60 vCPUs (AMD EPYC, Intel Xeon).", "r²SCAN band edges of a bulk crystal in our DFT code, 4 runs (2 to 8 atoms): 4 to 10 s each on 16 vCPUs (AMD EPYC).", "HSE06 band edges of a bulk crystal in our DFT code, 2 runs (2 to 8 atoms): 7 to 23 s each on 16 vCPUs (AMD EPYC)."]}